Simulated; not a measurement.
{"formula": "CH3NH3C4H5O6", "space_group": "P1", "property": "effective masses", "method": {"name": "r²SCAN+rVV10 without spin–orbit coupling or phonons, as the bare bands' conductivity masses, averaged over each edge's carriers at 300 K", "program": "The DFT code and BoltzTraP2 26.3.1"}, "notes": ["A carrier's mass is the harmonic mean over directions.", "The distance to the next band is the least at one k-point, among the states within 0.1 eV of the edge.", "Values are capped at 50 mₑ. A heavier mass is only rough, and the interpolation's noise can make it far too light.", "Coordinates of k are in the reciprocal axes of the conventional cell.", "The remaining notes are on the crystal's structure and ground state.", "The gap in r²SCAN+rVV10 is typically 20 to 30% too narrow, by our tests."], "caution": "Some of these results are doubtful; see the notes after them.", "structure": {"cell": {"a": 5.053, "b": 5.236, "c": 7.504, "alpha": 77.91, "beta": 82.51, "gamma": 77.64}, "sites": [["C", "1a", 0, 0, 0], ["C", "1a", 0.0387, 0.2408, 0.2441], ["C", "1a", 0.0949, 0.9665, 0.1882], ["C", "1a", 0.1296, 0.2009, 0.436], ["C", "1a", 0.4743, 0.549, 0.7515], ["H", "1a", 0.0512, 0.1708, 0.7405], ["H", "1a", 0.1684, 0.3622, 0.1509], ["H", "1a", 0.3159, 0.8908, 0.18], ["H", "1a", 0.2869, 0.6543, 0.8129], ["H", "1a", 0.4325, 0.4664, 0.6391], ["H", "1a", 0.5684, 0.3884, 0.8543], ["H", "1a", 0.5597, 0.9082, 0.5982], ["H", "1a", 0.6446, 0.2713, 0.3131], ["H", "1a", 0.7298, 0.7995, 0.7857], ["H", "1a", 0.8211, 0.6564, 0.6002], ["H", "1a", 0.8466, 0.7146, 0.2527], ["O", "1a", 0.1262, 0.1495, 0.8712], ["O", "1a", 0.3808, 0.1458, 0.4502], ["O", "1a", 0.7673, 0.3709, 0.2267], ["O", "1a", 0.8193, 0.8881, 0.9789], ["O", "1a", 0.9576, 0.7914, 0.3171], ["O", "1a", 0.9479, 0.2171, 0.5683], ["N", "1a", 0.6599, 0.7385, 0.6809]], "relaxed_in": "r²SCAN+rVV10", "starting_structure": "a measured one from the Crystallography Open Database"}, "values": {"electron_mass_mₑ": 8.9, "electron_masses_by_direction_mₑ": {"at 6° from c": 5.4, "at 9° from the normal to the bc plane": 7.2, "at 5° from the normal to the ac plane": "over 50"}, "electron_density_of_states_mass_mₑ": 10, "effective_density_of_conduction_states_at_300_K_per_cm3": 8.5e+20, "conduction_bottom_at": "zone-boundary point k = (0.5, 0, 0)", "distance_to_the_next_conduction_band_eV": 0.73, "hole_mass_mₑ": 7.1, "hole_masses_by_direction_mₑ": {"at 7° from [101]": 4.1, "at 21° from [11−1]": 7.0, "at 18° from the normal to the ac plane": 29}, "hole_density_of_states_mass_mₑ": 7.1, "effective_density_of_valence_states_at_300_K_per_cm3": 4.7e+20, "valence_top_at": "zone-boundary point k = (0, 0.5, 0.5)", "distance_to_the_next_valence_band_eV": 0.49}, "ground_state": {"method": "r²SCAN+rVV10", "program": "dft", "energy_above_hull_meV_per_atom": 142, "magnetic_order": "none"}, "notes_on_the_results": {"notes": ["Electrons, whose edge lies at the zone-boundary point k = (0.5, 0, 0): 5.37 mₑ at 6° from c, 7.18 at 9° from the normal to the bc plane and 79 at 5° from the normal to the ac plane, with a harmonic mean of 8.87. Their density-of-states mass, with all bands and valleys, is 10.5 mₑ. At the edge's own wavevector, the next band lies 1.05 eV higher. Among the states within 0.1 eV of the edge, that vertical distance falls to about 0.73 eV."], "on_the_method": {"known_error": "We have no test on bands as narrow as its electrons' and holes', whose masses depend strongly on the functional, and whose real carriers often hop as small polarons."}}, "run_times": {"this_property": ["r²SCAN+rVV10 single point with band energies, 4 runs (23 atoms, 60 k-points): from 12 s (bands at 162 k-points) to 17 s (bands at 320 k-points) on 16 vCPUs (AMD EPYC), summing to 62 s.", "BoltzTraP2, band interpolation and Boltzmann transport (23 atoms, 2 bands, 433 irreducible k-points): 3 s on 4 vCPUs (AMD EPYC).", "Together these used 17 vCPU-minutes."]}}